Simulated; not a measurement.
{"formula": "EuZr4S8", "space_group": "R-3m", "property": "relaxed structure and formation energy", "method": {"name": "r²SCAN", "program": "dft", "known_error": "On compounds other than oxides and halides in our tests, it missed measured formation enthalpies by 0.06 eV per atom and volumes by 1.6% on average. Its competing phases and elements may have used any of our builds. Put on one zero, their energies agreed within 0.13 meV per atom in nine of ten, but about one magnetic run in fifty ended in another state."}, "notes": ["A learned potential took the relaxation's first steps, and DFT finished it. No distortion of lower symmetry was looked for, except any that an order of spins or orbitals brings, so the crystal may be unstable against one.", "The hull is built from a list of measured and predicted phases of these elements, in the same method. Most of those were relaxed by a learned potential and then loosely by DFT, which in a few left the potential's cell as it was.", "In our tests the cohesive energies of 22 transition metals missed by 0.4 eV per atom on average, and a compound carries its elements' errors in proportion.", "The states at the Fermi level are averaged over about 0.1 eV.", "A label such as Zr1 counts that element's sites, in the structure's order.", "Our list of phases has no other structure of this formula, so none was compared.", "r²SCAN puts Eu's filled 4f levels too high, which narrows the gap of a compound of divalent Eu or closes it, and its volume can be 5% too small.", "r²SCAN can choose the wrong magnetic order in a metal."], "caution": "Some of these results are doubtful; see the notes after them.", "values": {"formation_energy_eV_per_atom": -1.947, "energy_above_hull_meV_per_atom": 0, "cohesive_energy_eV_per_atom": 5.68, "band_gap_eV": 0.0, "states_at_fermi_level_per_eV_per_atom": 0.38, "unenhanced_sommerfeld_coefficient_mJ_per_K2_per_mol_of_atoms": 0.89, "density_g_per_cm3": 4.07, "volume_Å3_per_atom": 24.29, "magnetic_order": "ferromagnetic", "kind_of_order_is_decided_in_this_method": false, "net_moment_μB_per_formula_unit": 6.63, "dimensions_of_bonding": 3, "is_polar": false, "nearest_neighbours_Å": {"Zr–S": 2.57, "Eu–S": 2.85}, "neighbours": {"Eu": "6 S at 2.85 Å [EuS₆ octahedron, angles 81 to 99°]", "Zr1": "6 S at 2.58 Å [ZrS₆ octahedron]", "Zr2": "6 S (2 at 2.57 and 4 at 2.61 Å) [ZrS₆ octahedron]", "S1": "3 Zr at 2.57 Å", "S2": "3 Zr (1 at 2.58 and 2 at 2.61 Å) and 1 Eu at 2.85 Å"}, "shortest_distances_of_other_pairs_Å": {"Zr–Zr": 3.66}, "lowest_mixture_of_other_formulas": [{"formula": "Zr5S8", "space_group": "R-3m", "share_of_atoms": 0.5, "formation_energy_eV_per_atom": -1.854, "structure_is_by_analogy": true}, {"formula": "EuZrS3", "space_group": "Pnma", "share_of_atoms": 0.385, "formation_energy_eV_per_atom": -2.096, "structure_is_from": "the Materials Project"}, {"formula": "ZrS2", "space_group": "P-3m1", "share_of_atoms": 0.115, "formation_energy_eV_per_atom": -1.793, "structure_is_from": "the Materials Project"}], "energy_above_that_mixture_meV_per_atom": -7}, "structure": {"cell": {"a": 7.314, "c": 20.453}, "sites": [["Eu", "3a", 0, 0, 0], ["Zr", "3b", 0, 0, 0.5], ["Zr", "9d", 0.5, 0, 0.5], ["S", "6c", 0, 0, 0.238], ["S", "18h", 0.165, 0.835, 0.5739]], "relaxed_in": "r²SCAN", "before_relaxation": {"source": "a guess, made by putting other elements into another crystal's structure, and relaxing or resizing it with learned potentials", "space_group": "R-3m", "cell": {"a": 7.29, "c": 20.644}, "sites": [["Eu", "3a", 0, 0, 0], ["Zr", "3b", 0, 0, 0.5], ["Zr", "9d", 0.5, 0, 0.5], ["S", "6c", 0, 0, 0.2372], ["S", "18h", 0.1649, 0.8351, 0.5733]]}}, "notes_on_the_results": {"notes": ["Through its 6 S, Eu shares edges with 6 Zr, and corners with 6 Zr. Through its 6 S, Zr1 shares edges with 6 Zr, and corners with 6 Eu. Through its 6 S, Zr2 shares edges with 2 Eu and 6 Zr.", "The formation energy is relative to distorted bcc Eu (antiferromagnetic in r²SCAN), ω-Zr (lower in r²SCAN than its usual form) and orthorhombic S₈.", "The relaxed crystal is itself among the listed phases, one built by analogy with a form of BaZr₄S₈.", "The magnetic order is undecided, since the lowest states are too close to rank with confidence."]}, "run_times": {"relaxation_and_ground_state": ["The learned potential PET-OMat, first guess at the structure, which DFT may not use (13 atoms): 9 s on 4 vCPUs (AMD EPYC).", "r²SCAN single point, 6 runs (13 atoms, spin-polarised): from 17 s to 26 s (both of those: 50 k-points, light settings) on 4 vCPUs (Intel Xeon), summing to 2.2 min.", "r²SCAN single point, 6 runs (spin-polarised): from 18 s (26 atoms, 50 k-points, light settings) to 89 s (26 atoms, 200 k-points) on 16 vCPUs (Intel Xeon), summing to 4.0 min.", "r²SCAN relaxation, 3 runs (13 atoms, spin-polarised): from 39 s (5×5×5 k-mesh, 6 steps) to 53 s (288 k-points, 4 steps) on 16 vCPUs (Intel Xeon), summing to 2.2 min.", "r²SCAN single point with band energies (13 atoms, 288 k-points, bands at 213 k-points, spin-polarised): 71 s on 16 vCPUs (Intel Xeon).", "Together these used 2.1 vCPU-hours."]}}